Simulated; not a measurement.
{"formula": "V2Te2O9", "space_group": "P2_1/c", "property": "point defect", "of": {"defect": "O vacancy", "site": ["O", "4e", 0.1906, 0.6417, 0.9498]}, "method": {"name": "HSE06 supercell at one k-point, with the atoms held where r²SCAN left them after a search in PBEsol, and corrected for its size", "program": "VASP 6.6.1, with our DFT code for the band gap and the permittivities, and pydefect 0.10.1 for the correction", "known_error": "Seven anion vacancies' levels were 0.5 eV from measured ones on average."}, "notes": ["VASP then ran HSE06 on three of the defect's structures and on the perfect cell, with the atoms held. Those are the states that were stable in r²SCAN or might become so, and the hybrid hasn't tested any other charge. The valence-band top is the perfect cell's highest level, moved by r²SCAN's step from its k-point to the true top, and the gap of 3.2 eV is HSE06's by our DFT code. These values leave out spin–orbit coupling, which hardly changes the ground state's gap.", "The remaining notes are on the crystal's structure and ground state.", "In our tests on thirteen oxides of pentavalent V, the gap in r²SCAN was from 13% narrower than the measured one to 30% wider, and more often wider."], "caution": "Some of these results are doubtful; see the notes after them.", "structure": {"cell": {"a": 7.23, "b": 9.583, "c": 10.112, "beta": 93.96}, "sites": [["V", "4e", -0.0012, 0.249, 0.0397], ["V", "4e", 0.2915, 0.537, 0.2645], ["Te", "4e", 0.1377, 0.0205, 0.2881], ["Te", "4e", 0.4565, 0.2207, 0.5623], ["O", "4e", 0.0727, 0.6378, 0.57], ["O", "4e", 0.0611, 0.6394, 0.3058], ["O", "4e", 0.0951, 0.0601, 0.6739], ["O", "4e", 0.1695, 0.1512, 0.4292], ["O", "4e", 0.1906, 0.6417, 0.9498], ["O", "4e", 0.2435, 0.1963, 0.125], ["O", "4e", 0.3472, 0.0422, 0.8983], ["O", "4e", 0.4081, 0.7024, 0.2802], ["O", "4e", 0.4452, 0.0418, 0.6433]], "relaxed_in": "r²SCAN", "starting_structure": "a measured one from the Crystallography Open Database"}, "values": {"stable_charges": null, "transition_levels": null}, "ground_state": {"method": "r²SCAN", "program": "our DFT code", "energy_above_hull_meV_per_atom": 0, "magnetic_order": "none"}, "notes_on_the_results": {"notes": ["Charges from +2 to 0 were calculated, in a supercell of 104 atoms whose images lie 12.0 Å apart. There, at one mean-value k-point, away from Γ, VASP relaxed six defect structures with PBEsol, and then, with r²SCAN, the best at each charge that the defect held. A relaxation stops, often at its first step in the second functional, once it is predicted to gain under 4 meV more in the first or 8 meV in the second, and that gain is counted. One that runs out of steps may have up to 50 meV left. The size correction (after Kumagai and Oba) uses a static permittivity of 14 to 22 by axis. Of three sites it is on the one that is lowest at a charge of +2, by 0.05 and 0.15 eV in PBEsol. Its other charges were started only there, and on another site its levels may differ. Of the nine sites that O has, only three were calculated.", "Its levels in HSE06 aren't settled, since not every run finished soundly.", "Counting from the valence-band top, the study from r²SCAN's energies, in the same gap, has (+2/+1) at 2.10 eV; (+1/0) not settled.", "These further numbers aren't settled. By HSE06's own states, at +2 and +1, (+2/+1) lies 1.47 eV below the conduction-band bottom."]}, "run_times": {"this_property": ["Our DFT code, r²SCAN single point (52 atoms, 16 k-points): 13 s on 16 vCPUs (AMD EPYC).", "Our DFT code, HSE06 single point with band energies (52 atoms, 16 k-points, bands at 3 k-points): 6.9 min on 32 vCPUs (AMD EPYC).", "Our DFT code, r²SCAN single point with band energies (52 atoms, 36 k-points, bands at 4 k-points): 22 s on 16 vCPUs (AMD EPYC).", "Our DFT code, r²SCAN DFPT Γ-point phonons, permittivity and Born charges with their ground state (52 atoms, 24 k-points, further k-points of its own for the field's response): 5.8 min on 16 vCPUs (AMD EPYC).", "pydefect, finite-size charge corrections, 9 runs: 2 to 3 s each on 4 vCPUs (AMD EPYC), summing to 22 s.", "Its runs, timed or not, include those on the perfect crystal, and the semilocal search for the defect's structures."]}}